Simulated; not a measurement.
{"formula": "TaWMo", "space_group": "P3m1", "property": "orbital make-up of the electronic states", "method": {"name": "r²SCAN, with Löwdin's projections of the states", "program": "our DFT code", "known_error": "In our tests on 61 crystals, our DFT code and VASP agreed within 0.05 eV on a centre and 1 point on a share nine times in ten, but another choice of orbitals often changes a share by 10 to 60% of itself, and typically moves a centre by 0.1 eV, or by 0.3 for an early metal's d and 0.7 for a metal's p."}, "notes": ["Our DFT code projects the states on free atoms' orbitals, made orthogonal by Löwdin's method, and our own script averages over energy, so counts and shares are approximate.", "A shell's centre is the mean energy of the middle 80% of its filled states, over all its element's atoms, and its marks are the means around their 10% and 90% points. Its count includes its share of the bonds, so a formally empty shell has one too.", "Energies are from the Fermi level, and states are counted down to −17 eV. A shell may have gaps between its marks, so its centre is a mean and needn't be a level. Weight in a distant band can pull a mark far out, and the centre too.", "Densities of states are of both spins, and are converged to about 5%, except beside narrow peaks and in dips. Those at the Fermi level are averaged over about 0.1 eV, so beside a steep edge they take in its tail.", "The rest of the states lies in shells that aren't named, such as most elements' outer s, or in no orbital, as between the atoms. Most metals' empty p shells aren't projected on, so their neighbours' counts and shares take in part of that weight.", "These states are calculated without spin–orbit coupling, which would split Ta 5d and W 5d."], "caution": "The crystal's structure or ground state is in some doubt; see the notes after the results.", "structure": {"cell": {"a": 4.51, "c": 2.791}, "sites": [["Ta", "1a", 0, 0, 0], ["W", "1b", "1/3", "2/3", 0.3532], ["Mo", "1c", "2/3", "1/3", 0.668]], "relaxed_in": "r²SCAN", "starting_structure": "a calculated one from the Alexandria database"}, "values": {"filled_shells": {"Ta 5d": {"electrons_per_atom": 4.0, "centre_eV": -2.29, "lower_mark_eV": -4.5, "upper_mark_eV": -0.5}, "W 5d": {"electrons_per_atom": 4.9, "centre_eV": -2.48, "lower_mark_eV": -4.4, "upper_mark_eV": -0.8}, "Mo 4d": {"electrons_per_atom": 5.2, "centre_eV": -2.49, "lower_mark_eV": -4.5, "upper_mark_eV": -0.9}}, "states_at_the_fermi_level_per_eV_per_atom": 0.43, "mean_states_per_eV_per_atom_in_ranges_from_the_fermi_level": {"−1.5 to 0 eV": 1.04, "−0.3 to 0 eV": 0.52, "0 to 0.3 eV": 0.39, "0 to 1.5 eV": 0.5}, "shares_at_the_fermi_level_percent": {"Ta 5d": 30, "Mo 4d": 25, "W 5d": 24, "the rest": 22}, "states_at_the_fermi_level_per_eV_per_atom_of_its_element": {"Ta 5d": 0.38, "W 5d": 0.31, "Mo 4d": 0.32}}, "ground_state": {"method": "r²SCAN", "program": "our DFT code", "energy_above_hull_meV_per_atom": 61, "magnetic_order": "none"}, "notes_on_the_results": {"notes": ["Within 1.5 eV of the Fermi level the density of states, per eV and atom and averaged over about 0.1 eV, is highest (1.56) at −1.35 eV. It stays above half of that from −2.83 to −0.38 eV, which reaches beyond those 1.5 eV. Within 1.5 eV of the Fermi level it is lowest (0.36) at +0.40 eV.", "The remaining notes are on the crystal's structure and ground state.", "Another structure of this formula, one from Alexandria in space group I4mm, lies 54 meV per atom below the crystal."]}, "run_times": {"this_property": ["Our DFT code, r²SCAN single point with density of states (3 atoms, 1,053 k-points, 6,647-point k-mesh for the density of states): 40 s on 4 vCPUs (Intel Xeon)."]}}